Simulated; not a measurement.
{"property": "core-level binding energies and their shifts (XPS)", "surface": "bare Mo(110)", "species": "Mo(CO)6 (hexacarbonylmolybdenum), adsorbed whole. Its Mo is bonded to 1 Mo of the surface; 3 of its C are each bonded to 3 Mo of the surface; 2 of its O are each bonded to 2 Mo of the surface; 1 of its O is bonded to 1 Mo of the surface.", "structure_from": "r²SCAN+rVV10 in our DFT code relaxed it, after a search with a learned potential. It's the lowest structure found in which the adsorbate stays whole, and its reactions, which may lead lower, weren't searched for. In that functional it lies at -5.35 eV from the clean slab and the free adsorbate.", "series": ["Core levels after adsorption of the metal carbonyls on bare Mo(110), changing the metal", "Core levels after adsorption of compounds of Mo on bare Mo(110), changing the ligands", "Core levels after adsorption of Mo(CO)6 on the close-packed faces of bare metals, changing the metal", "Core levels after adsorption of Mo(CO)6 on the metals, nitrides and oxides that meet in selective deposition, changing the surface"], "slab": "The slab was cut from the bulk crystal, with 4 atomic layers. The lowest 2 are held at the bulk's places. Here its cell has 65 Mo, 6 C and 6 O in all, on 1.12 nm², which makes 0.89 of the added species per nm².", "definition": "A binding energy is the energy that takes one electron out of that atom's core shell, with the other electrons relaxed and the nuclei held, as in the main line of an X-ray photoelectron spectrum (XPS). It counts from the Fermi level. For a shift from a gas, the clean face's work function is added. A shift is this line less the other, so that a positive one is a higher binding energy. Its initial-state part is the change in the depth of the shell's Kohn–Sham level without a hole, and its final-state part is the rest, which is negative where the hole is better screened. Satellites, multiplets and vibrations are left out.", "method": "Plane-wave PAW DFT in VASP 6.6.1, in r²SCAN, RPBE and PBEsol, all on that one structure, with a cutoff of 450 eV, real-space projectors, Gaussian smearing of 0.15 eV, a Γ-centred 3×3 mesh, and the Coulomb kernel cut off across the vacuum. The PAW files are Mo_sv, C and O. Each energy is the difference of two self-consistent total energies, with and without the hole (ΔSCF). The hole is spherical and has no spin, and the rest of the core is frozen. The runs have no spin. The electron goes to the Fermi level. Our own classical correction, for a charge and its mirror image with the calculated dipole, takes out the repulsion of the hole's periodic images. Charges are Bader's, from critic2, and count the hole's own. They're only a rough guide to a shift, since a hole makes its atom's basin swell, and the border between two atoms of one element moves easily. So a species' gain of Bader electrons overstates what the hole draws from the slab, most of all where its atom is bonded to the surface. A bond here is a distance within about 0.4 Å of the sum of two covalent radii.", "scale": "The calculation gives only differences, so each functional is made to match one measured line of each element, which no shift depends on: Mo 3d5/2 at 227.9 eV from the Fermi level in molybdenum (as given by the X-Ray Data Booklet); O 1s at 539.9 eV in H2O gas (as given by Ozaki et al., 2016); C 1s at 290.84 eV in CH4 gas (as given by Wang and Chong, 2025).", "known_errors": "Our lab check was on faces of metals, clean and with atoms or small molecules. r²SCAN missed 19 measured shifts of the substrate's own top atoms by 0.07 eV on average, or 20% of their mean size (RPBE by 0.06 eV and PBEsol by 0.06 eV), and by 0.1 at most, and had the right sign in 15 of the 15 of 0.2 eV or more. It missed 34 binding energies by 0.20 eV on average, or 0.05% (RPBE by 0.26 eV and PBEsol by 0.27 eV), and by 0.7 at most. In a change of those from one species or surface to another it missed by 0.29 eV, or 23% of the changes' mean size. That met our own marks. It had no case like this one, with such a species on this sort of substrate, so these values' errors may be larger. A transition metal's own line in a compound is less sure: r²SCAN missed 6 measured shifts of Ti, Cr, Fe and Co between gases by 0.45 eV on average, or 18% (HSE06 by 0.30 eV). On the molecules by which we chose the PAW files, r²SCAN's shifts differed on average from those of all-electron PySCF, whose whole core relaxes, by 0.17 eV for Mo (3%; 4 molecules; 0.04 eV in the final-state part alone), 0.03 eV for O (2%; 8 molecules; 0.05 eV in the final-state part alone) and 0.05 eV for C (1%; 10 molecules; 0.03 eV in the final-state part alone). In tests on Al, Cu or Ru, a line moved by 0.02 eV on average and 0.07 at most with the holes twice as far apart, at the same coverage (6 holes, in PBEsol); by 0.01 eV on average and 0.02 at most with a finer k-mesh (6 holes, in PBEsol); by 0.04 eV on average and 0.14 at most with a cutoff of 600 eV and exact projectors (6 holes, in r²SCAN). At the top of a tall species the holes' distance moved one by 0.11 eV. No thicker slab of a metal was tested. No shift of a surface species from a free molecule was checked against measurements, and such a one also has the error of the face's vacuum level. The lines are for this coverage, and include the field of the species in the other cells. In three PBEsol tests outside metals, a quarter of the coverage moved a line by 0.14 to 0.37 eV, or 14 to 27% of the species' change to the vacuum level. A line also depends on its structure: bonds 0.02 Å shorter moved one molecule's Hf 4f by 0.22 eV.", "doubts_on_the_structure": ["It counts as whole, but has 1 Mo–C bond stretched by over 18%, and so has gone part of the way to a reaction."], "not_calculated": "The lines of 1 further sort of atom in or beside the species.", "substrate": {"about": "Its own lines are of a hole in a supercell of 64 atoms of the bulk crystal, at the slab's calculated lattice. The scales' crystals have lattices of their own, so even a pure metal's line can differ a little from the one that sets its scale.", "binding_energy_eV": {"Mo 3d5/2": {"r²SCAN": 227.9, "RPBE": 227.9, "PBEsol": 227.9}}, "clean_face's_work_function_eV": {"r²SCAN": 4.63, "RPBE": 4.45, "PBEsol": 4.74}, "work_function_with_the_species_in_r²SCAN_eV": 5.05}, "lines": [{"line": "Mo 3d5/2", "atom": "Mo1", "which_is": "Mo in Mo(CO)6, bonded to 6 C, and to Mo of the surface", "atoms_like_it_with_itself": 1, "bond_lengths_ang": {"C": [2.0, 2.03, 2.03, 2.26, 2.32, 2.51], "surface Mo": [2.69]}, "height_over_the_clean_face's_outermost_heavy_atom_ang": 2.3, "binding_energy_eV": {"r²SCAN": 228.05, "RPBE": 228.06, "PBEsol": 228.02}, "shifts": [{"from": "the substrate's own line", "eV": {"r²SCAN": 0.16, "RPBE": 0.17, "PBEsol": 0.12}, "initial-state_part_in_r²SCAN_eV": -0.19, "final-state_part_in_r²SCAN_eV": 0.35}, {"from": "free Mo(CO)6's Mo bonded to 6 C", "eV": {"r²SCAN": -2.16, "RPBE": -2.2, "PBEsol": -2.03}, "initial-state_part_in_r²SCAN_eV": 0.41, "final-state_part_in_r²SCAN_eV": -2.57}], "in_r²SCAN": {"bader_charge_without_and_with_the_hole_e": [1.2, 0.84], "species'_gain_of_bader_electrons_with_the_hole": 0.98, "correction_for_the_hole's_images_already_included_eV": -0.01}}, {"line": "O 1s", "atom": "O2", "which_is": "O in Mo(CO)6, bonded to C, and to 2 Mo of the surface", "atoms_like_it_with_itself": 2, "bond_lengths_ang": {"C": [1.36], "surface Mo": [2.12, 2.35]}, "height_over_the_clean_face's_outermost_heavy_atom_ang": 1.8, "binding_energy_eV": {"r²SCAN": 531.15, "RPBE": 531.2, "PBEsol": 531.37}, "shifts": [{"from": "free Mo(CO)6's O bonded to C", "eV": {"r²SCAN": -4.0, "RPBE": -3.93, "PBEsol": -3.68}, "initial-state_part_in_r²SCAN_eV": -0.94, "final-state_part_in_r²SCAN_eV": -3.06}], "in_r²SCAN": {"bader_charge_without_and_with_the_hole_e": [-1.14, -0.76], "species'_gain_of_bader_electrons_with_the_hole": 0.81, "correction_for_the_hole's_images_already_included_eV": 0.0}}, {"line": "C 1s", "atom": "C3", "which_is": "C in Mo(CO)6, bonded to O and Mo, and to 3 Mo of the surface", "atoms_like_it_with_itself": 2, "bond_lengths_ang": {"O": [1.36], "Mo": [2.51], "surface Mo": [2.02, 2.22, 2.28]}, "height_over_the_clean_face's_outermost_heavy_atom_ang": 1.4, "binding_energy_eV": {"r²SCAN": 284.23, "RPBE": 284.31, "PBEsol": 284.54}, "shifts": [{"from": "free Mo(CO)6's C bonded to O and Mo", "eV": {"r²SCAN": -4.54, "RPBE": -4.3, "PBEsol": -4.12}, "initial-state_part_in_r²SCAN_eV": -0.99, "final-state_part_in_r²SCAN_eV": -3.55}], "in_r²SCAN": {"bader_charge_without_and_with_the_hole_e": [-0.2, -0.71], "species'_gain_of_bader_electrons_with_the_hole": 1.07, "range_of_the_like_atoms'_initial-state_shifts_from_this_one_eV": [0.0, 0.08], "correction_for_the_hole's_images_already_included_eV": 0.0}}, {"line": "C 1s", "atom": "C4", "which_is": "C in Mo(CO)6, bonded to O and Mo, and to 3 Mo of the surface", "atoms_like_it_with_itself": 1, "bond_lengths_ang": {"O": [1.25], "Mo": [2.26], "surface Mo": [2.07, 2.4, 2.62]}, "height_over_the_clean_face's_outermost_heavy_atom_ang": 1.7, "binding_energy_eV": {"r²SCAN": 284.92, "RPBE": 284.93, "PBEsol": 285.14}, "shifts": [{"from": "free Mo(CO)6's C bonded to O and Mo", "eV": {"r²SCAN": -3.85, "RPBE": -3.69, "PBEsol": -3.52}, "initial-state_part_in_r²SCAN_eV": -0.42, "final-state_part_in_r²SCAN_eV": -3.43}], "in_r²SCAN": {"bader_charge_without_and_with_the_hole_e": [0.2, -0.43], "species'_gain_of_bader_electrons_with_the_hole": 1.06, "correction_for_the_hole's_images_already_included_eV": 0.0}}, {"line": "O 1s", "atom": "O5", "which_is": "O in Mo(CO)6, bonded to C, and to Mo of the surface", "atoms_like_it_with_itself": 1, "bond_lengths_ang": {"C": [1.25], "surface Mo": [2.17]}, "height_over_the_clean_face's_outermost_heavy_atom_ang": 2.2, "binding_energy_eV": {"r²SCAN": 531.03, "RPBE": 531.06, "PBEsol": 531.2}, "shifts": [{"from": "free Mo(CO)6's O bonded to C", "eV": {"r²SCAN": -4.12, "RPBE": -4.06, "PBEsol": -3.86}, "initial-state_part_in_r²SCAN_eV": -1.13, "final-state_part_in_r²SCAN_eV": -2.99}], "in_r²SCAN": {"bader_charge_without_and_with_the_hole_e": [-1.19, -0.78], "species'_gain_of_bader_electrons_with_the_hole": 0.87, "correction_for_the_hole's_images_already_included_eV": 0.0}}, {"line": "O 1s", "atom": "O6", "which_is": "O in Mo(CO)6, bonded to C", "atoms_like_it_with_itself": 3, "bond_lengths_ang": {"C": [1.14]}, "height_over_the_clean_face's_outermost_heavy_atom_ang": 4.3, "doubt": "The hole draws much of an electron from the slab, although it lies over 4 Å above the surface. That state may be weak in a spectrum, whose main line would then lie higher.", "binding_energy_eV": {"r²SCAN": 532.64, "RPBE": 532.57, "PBEsol": 532.63}, "shifts": [{"from": "free Mo(CO)6's O bonded to C", "eV": {"r²SCAN": -2.51, "RPBE": -2.55, "PBEsol": -2.42}, "initial-state_part_in_r²SCAN_eV": -0.35, "final-state_part_in_r²SCAN_eV": -2.16}], "in_r²SCAN": {"bader_charge_without_and_with_the_hole_e": [-1.12, -0.72], "species'_gain_of_bader_electrons_with_the_hole": 0.86, "range_of_the_like_atoms'_initial-state_shifts_from_this_one_eV": [-0.02, 0.15], "correction_for_the_hole's_images_already_included_eV": -0.02}}, {"line": "C 1s", "atom": "C7", "which_is": "C in Mo(CO)6, bonded to O and Mo", "atoms_like_it_with_itself": 3, "bond_lengths_ang": {"O": [1.14], "Mo": [2.0]}, "height_over_the_clean_face's_outermost_heavy_atom_ang": 3.6, "binding_energy_eV": {"r²SCAN": 286.03, "RPBE": 285.85, "PBEsol": 286.06}, "shifts": [{"from": "free Mo(CO)6's C bonded to O and Mo", "eV": {"r²SCAN": -2.73, "RPBE": -2.76, "PBEsol": -2.61}, "initial-state_part_in_r²SCAN_eV": -0.2, "final-state_part_in_r²SCAN_eV": -2.53}], "in_r²SCAN": {"bader_charge_without_and_with_the_hole_e": [0.92, 0.27], "species'_gain_of_bader_electrons_with_the_hole": 0.92, "range_of_the_like_atoms'_initial-state_shifts_from_this_one_eV": [-0.07, 0.11], "correction_for_the_hole's_images_already_included_eV": 0.0}}, {"line": "Mo 3d5/2", "atom": "Mo8", "which_is": "surface Mo bonded to 10 Mo, and to 2 C and Mo of the species", "atoms_like_it_with_itself": 1, "bond_lengths_ang": {"Mo": "2.64 to 3.31", "species C": [2.22, 2.27], "species Mo": [2.69]}, "height_over_the_clean_face's_outermost_heavy_atom_ang": 0.1, "binding_energy_eV": {"r²SCAN": 227.93, "RPBE": 227.91, "PBEsol": 227.91}, "shifts": [{"from": "the substrate's own line", "eV": {"r²SCAN": 0.04, "RPBE": 0.02, "PBEsol": 0.01}, "initial-state_part_in_r²SCAN_eV": 0.1, "final-state_part_in_r²SCAN_eV": -0.06}], "in_r²SCAN": {"bader_charge_without_and_with_the_hole_e": [0.47, 0.0], "correction_for_the_hole's_images_already_included_eV": 0.0}}, {"line": "Mo 3d5/2", "atom": "Mo9", "which_is": "surface Mo bonded to 10 Mo, and to O and C of the species", "atoms_like_it_with_itself": 3, "bond_lengths_ang": {"Mo": "2.65 to 3.30", "species O": [2.12], "species C": [2.28]}, "height_over_the_clean_face's_outermost_heavy_atom_ang": 0.1, "binding_energy_eV": {"r²SCAN": 227.97, "RPBE": 227.94, "PBEsol": 227.94}, "shifts": [{"from": "the substrate's own line", "eV": {"r²SCAN": 0.08, "RPBE": 0.04, "PBEsol": 0.04}, "initial-state_part_in_r²SCAN_eV": 0.19, "final-state_part_in_r²SCAN_eV": -0.11}], "in_r²SCAN": {"bader_charge_without_and_with_the_hole_e": [0.32, -0.12], "range_of_the_like_atoms'_initial-state_shifts_from_this_one_eV": [-0.08, 0.01], "correction_for_the_hole's_images_already_included_eV": 0.0}}, {"line": "Mo 3d5/2", "atom": "Mo10", "which_is": "surface Mo bonded to 10 Mo, and to 2 C of the species", "atoms_like_it_with_itself": 1, "bond_lengths_ang": {"Mo": "2.64 to 3.34", "species C": [2.05, 2.62]}, "height_over_the_clean_face's_outermost_heavy_atom_ang": 0.0, "binding_energy_eV": {"r²SCAN": 227.58, "RPBE": 227.58, "PBEsol": 227.58}, "shifts": [{"from": "the substrate's own line", "eV": {"r²SCAN": -0.31, "RPBE": -0.31, "PBEsol": -0.32}, "initial-state_part_in_r²SCAN_eV": -0.24, "final-state_part_in_r²SCAN_eV": -0.07}], "in_r²SCAN": {"bader_charge_without_and_with_the_hole_e": [0.32, -0.14], "correction_for_the_hole's_images_already_included_eV": 0.0}}, {"line": "Mo 3d5/2", "atom": "Mo11", "which_is": "surface Mo bonded to 10 Mo, and to O of the species", "atoms_like_it_with_itself": 2, "bond_lengths_ang": {"Mo": "2.61 to 3.19", "species O": [2.35]}, "height_over_the_clean_face's_outermost_heavy_atom_ang": 0.2, "binding_energy_eV": {"r²SCAN": 227.81, "RPBE": 227.78, "PBEsol": 227.8}, "shifts": [{"from": "the substrate's own line", "eV": {"r²SCAN": -0.09, "RPBE": -0.11, "PBEsol": -0.1}, "initial-state_part_in_r²SCAN_eV": 0.07, "final-state_part_in_r²SCAN_eV": -0.16}], "in_r²SCAN": {"bader_charge_without_and_with_the_hole_e": [0.18, -0.23], "correction_for_the_hole's_images_already_included_eV": 0.0}}], "agreement_of_the_functionals": {"shifts_whose_sign_they_agree_on": 9, "shifts_whose_sign_they_disagree_on": 0, "other_shifts_within_0.1_eV_of_zero_in_one_or_more": 3, "their_mean_span": "0.16 eV, or 8% of the shifts' mean size"}, "clean_face's_top_atoms'_binding_energies_in_r²SCAN_eV": ["Mo bonded to 10 Mo, 0.0 Å deep: 227.71", "Mo bonded to 14 Mo, 2.1 Å deep: 228.03"], "structure": {"about": "In Å, with z along the outward normal. The atoms with lines are numbered, and the rest of the species and the slab's nearest atoms follow.", "cell_ang": [[10.891, 0.0, 0.0], [-3.63, 10.268, 0.0], [0.0, 0.0, 21.0]], "atoms": ["Mo1 0.00 0.00 0.00", "O2 1.35 -3.34 -0.54", "C3 0.95 -2.11 -0.97", "C4 0.44 2.12 -0.63", "O5 0.42 3.26 -0.12", "O6 -1.58 1.91 1.94", "C7 -1.00 1.21 1.24", "Mo8 -0.71 -1.35 -2.22", "Mo9 0.20 -3.83 -2.26", "Mo10 -1.45 1.39 -2.30", "Mo11 2.96 -3.88 -2.18", "C 1.75 0.12 1.03", "O 2.72 0.22 1.63", "C -0.64 -1.51 1.20", "O -1.03 -2.35 1.86", "C -2.10 -0.05 -0.98", "O -3.38 -0.11 -0.58", "Mo 2.13 -1.16 -2.30", "Mo 1.27 1.30 -2.35", "Mo -3.35 -1.36 -2.29", "Mo 0.21 3.94 -2.18", "Mo -4.28 1.25 -2.18", "Mo -2.46 3.83 -2.34", "Mo -2.45 -3.84 -2.35", "Mo -0.59 2.62 -4.50", "Mo -0.65 -5.14 -4.48", "Mo 2.09 -5.11 -4.42", "Mo -1.56 -2.58 -4.49", "Mo 1.17 -2.56 -4.46", "Mo 5.68 -3.82 -2.35", "Mo -2.44 0.00 -4.46", "Mo 3.88 -2.54 -4.44", "Mo 0.28 0.00 -4.47", "Mo -3.32 2.56 -4.44", "Mo -1.50 -6.44 -2.34", "Mo 4.79 -5.08 -4.44", "Mo 4.77 -1.28 -2.34", "Mo -4.23 -6.41 -2.37"]}, "run_times": ["the ground state of a slab in VASP, in PBEsol and then RPBE and then r²SCAN (77 atoms): 1,876 s on 16 vCPUs (AMD EPYC).", "a core hole of a slab in VASP, in PBEsol and then RPBE and then r²SCAN, 11 runs (77 atoms): 1,993 to 7,393 s each on 16 vCPUs (AMD EPYC, Intel Xeon)."]}